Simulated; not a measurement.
{"formula": "BaSr2F7", "space_group": "C2/m", "property": "relaxed structure and formation energy", "method": {"name": "r²SCAN", "program": "dft", "known_error": "On oxides and halides in our tests, it missed measured formation enthalpies by 0.07 eV per atom and volumes by 1% on average. Its competing phases and elements may have used any of our builds. Put on one zero, their energies agreed within 0.13 meV per atom in nine of ten, but about one magnetic run in fifty ended in another state."}, "notes": ["A learned potential took the relaxation's first steps, and DFT finished it. No distortion of lower symmetry was looked for, except any that an order of spins or orbitals brings, so the crystal may be unstable against one.", "The hull is built from a list of measured and predicted phases of these elements, in the same method. Most of those were relaxed by a learned potential and then loosely by DFT, which in a few left the potential's cell as it was.", "A label such as F1 counts that element's sites, in the structure's order.", "The formation energy is relative to bcc Ba, fcc Sr (ferromagnetic in r²SCAN, unlike the real metal; the moments lower that metal by about 8 meV per Sr atom) and F₂ molecules.", "Our list of phases has no other structure of this formula, so none was compared.", "Where the moments lie on non-metals, the gap in r²SCAN can be far narrower than a hybrid functional's.", "r²SCAN can choose the wrong magnetic order, or give one to a crystal that really has none."], "caution": "Some of these results are doubtful; see the notes after them.", "values": {"formation_energy_eV_per_atom": -3.738, "energy_above_hull_meV_per_atom": 66, "cohesive_energy_eV_per_atom": 4.92, "band_gap_eV": 1.61, "gap_is_direct": false, "least_direct_gap_eV": 1.68, "density_g_per_cm3": 4.19, "volume_Å3_per_atom": 17.66, "magnetic_order": "ferromagnetic", "kind_of_order_is_decided_in_this_method": false, "net_moment_μB_per_formula_unit": 1.0, "dimensions_of_bonding": 3, "is_polar": false, "nearest_neighbours_Å": {"F–F": 2.16, "Sr–F": 2.49, "Ba–F": 2.62}, "neighbours": {"Ba": "8 F (2 at 2.62, 4 at 2.63 and 2 at 2.69 Å) [BaF₈ cube]", "Sr": "8 F (2 at 2.49, 2 at 2.50 and 4 at 2.56 Å) [distorted SrF₈ cube]", "F1": "2 F at 2.16 Å (180° apart) and 2 Sr at 2.49 Å", "F2": "3 Sr at 2.56 Å and 1 Ba at 2.69 Å", "F3": "1 F at 2.16 Å and 3 Sr (2 at 2.50 and 1 at 2.56 Å)", "F4": "1 Sr at 2.49 Å and 3 Ba (1 at 2.62 and 2 at 2.63 Å)"}, "lowest_mixture_of_other_formulas": [{"formula": "SrF2", "space_group": "Fm-3m", "share_of_atoms": 0.6, "formation_energy_eV_per_atom": -4.24, "structure_is_from": "the Materials Project"}, {"formula": "BaF2", "space_group": "Fm-3m", "share_of_atoms": 0.3, "formation_energy_eV_per_atom": -4.183, "structure_is_from": "the Materials Project"}, {"formula": "F2", "space_group": "C2/c", "share_of_atoms": 0.1, "formation_energy_eV_per_atom": -0.048, "structure_is_from": "the Materials Project"}], "energy_above_that_mixture_meV_per_atom": 66}, "structure": {"cell": {"a": 7.273, "b": 4.216, "c": 11.528, "beta": 91.97}, "sites": [["Ba", "2a", 0, 0, 0], ["Sr", "4i", 0.3498, 0, 0.3026], ["F", "2d", 0, 0.5, 0.5], ["F", "4i", 0.0117, 0, 0.2333], ["F", "4i", 0.3075, 0, 0.6391], ["F", "4i", 0.3386, 0, 0.0863]], "relaxed_in": "r²SCAN", "before_relaxation": {"source": "a calculated one from the Alexandria database", "space_group": "R-3m", "cell": {"a": 4.296, "c": 35.829}, "sites": [["Ba", "3a", 0, 0, 0], ["Sr", "6c", 0, 0, 0.4326], ["F", "3b", 0, 0, 0.5], ["F", "6c", 0, 0, 0.076], ["F", "6c", 0, 0, 0.2203], ["F", "6c", 0, 0, 0.3613]]}}, "notes_on_the_results": {"notes": ["Another state ties with parallel spins, which are shown by convention.", "The crystal's relaxation began in space group R-3m with 10 atoms in the primitive cell, and didn't keep that symmetry.", "Through its 8 F, Ba shares edges with 6 Ba and 6 Sr. Through its 8 F, Sr shares edges with 3 Ba and 6 Sr, and a corner with 1 Sr.", "The magnetic order is undecided, since the lowest states are too close to rank with confidence.", "The gap depends on the order: in r²SCAN and on the same k-points, another state, with opposed spins and no net moment, has a gap that is 0.09 eV wider.", "The band gap is indirect, from the zone-boundary point k = (1, 0, −0.5) to the zone-boundary point k = (0, 0, 0.5). Both edges of the gap belong to the minority spin. The least direct gap within one spin lies at the zone-boundary point k = (1, 0, −0.5). Here k is in the reciprocal axes of the conventional cell."]}, "run_times": {"relaxation_and_ground_state": ["The learned potential PET-MAD, first guess at the structure, which DFT may not use (10 atoms): 15 s on 4 vCPUs (AMD EPYC).", "r²SCAN single point, 12 runs (10 atoms): from 7 s (169 k-points, light settings) to 20 s (169 k-points, spin-polarised, light settings) on 4 vCPUs (AMD EPYC), summing to 2.4 min.", "r²SCAN single point, 16 runs (spin-polarised): from 5 s (20 atoms, 100 k-points, light settings) to 51 s (20 atoms, 392 k-points) on 16 vCPUs (AMD EPYC), summing to 4.2 min.", "r²SCAN relaxation, 4 runs (spin-polarised): from 14 s (20 atoms, 60 k-points, 2 steps) to 24 s (20 atoms, 60 k-points, 10 steps) on 16 vCPUs (AMD EPYC), summing to 75 s.", "r²SCAN single point with band energies, 2 runs (10 atoms, 225 k-points, spin-polarised): 13 s (bands at 33 k-points) and 17 s (bands at 109 k-points) on 16 vCPUs (AMD EPYC).", "Together these used 1.8 vCPU-hours."]}}